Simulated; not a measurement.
{"formula": "TaTe2", "space_group": "R-3m", "property": "electric field gradients and quadrupole couplings", "method": {"name": "r²SCAN+rVV10", "program": "dft", "known_error": "In our tests on 74 crystals, 83 quadrupole couplings of various elements lay typically 10% from the measured ones, and within 25% four times in five, though small ones can be far off."}, "notes": ["The gradients are for atoms at rest. Vzz is the tensor's principal value of largest size. A coupling is the size of eQVzz/h, for the isotope's tabulated quadrupole moment Q (Stone, IAEA, INDC(NDS)-0833, 2021).", "Spin–orbit coupling is left out, which can move the gradients at and beside Ta and Te. In our tests it moved some heavy elements' by next to nothing, and Bi's in Bi₂Se₃ by over half."], "caution": "Some of these results are doubtful; see the notes after them.", "values": {"sites": {"Ta": {"Vzz_1e21_V_per_m2": -20.4, "asymmetry": 0.0, "Vzz_axis": "along c", "isotope": "181Ta", "quadrupole_coupling_size_MHz": 1567, "highest_NQR_line_MHz": 336}, "Te": {"Vzz_1e21_V_per_m2": -9.76, "asymmetry": 0.0}}}, "structure": {"cell": {"a": 3.687, "c": 21.109}, "sites": [["Ta", "3a", 0, 0, 0], ["Te", "6c", 0, 0, 0.2479]], "relaxed_in": "r²SCAN+rVV10", "starting_structure": "a calculated one from the Alexandria database"}, "ground_state": {"method": "r²SCAN+rVV10", "program": "dft", "energy_above_hull_meV_per_atom": 41, "magnetic_order": "none"}, "notes_on_the_results": {"notes": ["By Löwdin's projections, Ta's d orbitals hold 4.09 electrons, and dxy + dx²−y² − (dxz + dyz)/2 − dz² is −0.18, with z along the axis of Vzz. These counts move charge from anions to cations, so they compare only between sites with like neighbours, and to about 0.03 electron. A positive imbalance makes Vzz more positive, but uneven p orbitals, which aren't counted, often outweigh it.", "At Te, a coarser mesh of k-points may change the gradient by up to a quarter, or by 0.04 × 10²¹ V/m² where it is small.", "The remaining notes are on the crystal's structure and ground state.", "The crystal lies 41 meV per atom above another structure of this formula, one from the Materials Project in space group C2/m."]}, "run_times": {"this_property": ["r²SCAN+rVV10 single point with electric field gradients, 2 runs (3 atoms): 7 s (5,324 k-points) and 13 s (13,500 k-points) on 16 vCPUs (AMD EPYC).", "r²SCAN+rVV10 single point (3 atoms, 2,916 k-points): 22 s on 4 vCPUs (AMD EPYC).", "Together these used 6.8 vCPU-minutes."]}}